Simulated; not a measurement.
{"formula": "CuGaTeSe", "space_group": "I2_12_12_1", "property": "piezoelectric response", "method": {"name": "r²SCAN+rVV10, from the Berry phases and stresses of strained cells, the Born charges and the vibrations at Γ, at 0 K, with the response to a field in r²SCAN", "program": "dft", "known_error": "In our tests of r²SCAN on three crystals like wurtzite, d₃₃ was 2 to 20% from the measured one, and a soft crystal's coefficients, or those whose electrons' and atoms' parts largely cancel, can be much further off."}, "notes": ["The coefficients are the independent ones of one domain, in Voigt's notation, with x along a and y in the plane of a and b. e is for a held strain, and d for a free crystal.", "The values leave out spin–orbit coupling.", "The remaining notes are on the crystal's structure and ground state.", "r²SCAN+rVV10 puts Cu's and Ag's filled d levels too high, so such a compound's gap is typically 0.6 to 1.1 eV too narrow, and can close.", "With spin–orbit coupling a gap in r²SCAN+rVV10 is usually too narrow, so it needn't be nearer the real one than the gap without."], "caution": "Some of these results are doubtful; see the notes after them.", "values": {"largest_longitudinal_e_C_per_m2": 0.08, "largest_longitudinal_d_pC_per_N": 1.0, "largest_shear_d_pC_per_N": 1.9, "size_of_hydrostatic_d_pC_per_N": 0.0, "largest_longitudinal_g_mV_m_per_N": 8.5, "largest_thickness_coupling_k2_percent": 0.0, "largest_shear_thickness_coupling_k2_percent": 0.1, "largest_clamped_film_e31f_C_per_m2": 0.08, "largest_harvesting_figure_GPa": 0.1, "e_C_per_m2": {"e14": -0.05, "e25": -0.07, "e36": -0.08}, "d_pC_per_N": {"d14": -1.2, "d25": -1.9, "d36": -1.9}, "elastic_constants_GPa": {"C11": 89.7, "C12": 52.1, "C13": 51.5, "C22": 88.7, "C23": 52.3, "C33": 88.5, "C44": 40.2, "C55": 39.2, "C66": 41.3}}, "structure": {"cell": {"a": 5.789, "b": 5.816, "c": 11.484}, "sites": [["Cu", "4c", 0, 0.25, 0.1121], ["Ga", "4c", 0, 0.25, 0.6184], ["Te", "4a", 0.7656, 0, 0.25], ["Se", "4b", 0.25, 0.0001, 0]], "relaxed_in": "r²SCAN+rVV10", "starting_structure": "a calculated one from the Materials Project"}, "ground_state": {"method": "r²SCAN+rVV10", "program": "dft", "energy_above_hull_meV_per_atom": 24, "magnetic_order": "none"}, "notes_on_the_results": {"notes": ["The longitudinal e is largest in size along (x, y, z) = (0.58, 0.58, 0.58), at −0.08 C/m². Of that, −0.74 comes from the electrons with the atoms held, and +0.66 from the atoms' shifts.", "A plate's most nearly longitudinal thickness vibration has a coupling k² of under 0.1%, however the plate is cut. A shear thickness vibration's k² is up to 0.1%, with the normal along (x, y, z) = (0.00, 0.71, 0.71). Its motion is along (x, y, z) = (1.00, 0.00, 0.00), with an e of 0.08 C/m² in size and a stiffness at zero field of 40.3 GPa. The static permittivity along that normal is 12.8.", "In a film that its substrate holds in the plane, the transverse coefficient e₃₁,f, which is the charge on its faces for a stretch in the plane, is up to 0.08 C/m² in size, with the film's normal along c. With that normal, e₃₁,f is −0.08 C/m² for a stretch along (x, y, z) = (0.71, 0.71, 0.00), against +0.08 for one across that. Of the −0.08, −0.69 comes from the electrons with the atoms held, and +0.61 from the atoms' shifts, to which the vibration at 221 cm⁻¹ (44% Ga, 43% Se and 13% Te, by kinetic energy) gives +0.37. The harvesting figure e₃₁,f²/ε is up to 0.1 GPa, with the normal along c, where the film's relative permittivity is 13.2.", "In size, the largest longitudinal d is 1.0 pC/N, along (x, y, z) = (0.58, 0.58, 0.58). The largest voltage coefficient g of a plate with electrodes on its faces, which is d over the free crystal's permittivity, both along its normal, is 8.5 mV m/N, along (x, y, z) = (0.58, 0.58, 0.57). The largest shear coefficient of any cut is 1.9 pC/N in size, with the field along b, and the shear in the plane normal to the field. The crystal isn't polar, so an equal pressure on all sides gives no polarisation.", "No total e here reaches 0.1 C/m², and two programs' values can differ by 0.02 C/m², so e and the figures that follow from it are rough."]}, "run_times": {"this_property": ["r²SCAN+rVV10 finite-difference Γ-point phonons with their ground state (8 atoms, 200 k-points): 2.2 min on 16 vCPUs (AMD EPYC).", "r²SCAN DFPT permittivity and Born charges with their ground state (8 atoms, 200 k-points, further k-points of its own for the field's response): 2.3 min on 16 vCPUs (AMD EPYC).", "r²SCAN+rVV10 single point with Berry-phase polarisation, 7 runs (8 atoms, 8×8×8 k-mesh): 50 to 78 s each on 16 vCPUs (AMD EPYC), summing to 8.1 min.", "Together these used 3.4 vCPU-hours."]}}